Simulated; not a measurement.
{"formula": "Y5GeSe4", "space_group": "I4/m", "property": "plasma frequency and Fermi velocity", "method": {"name": "r²SCAN", "program": "The DFT code and BoltzTraP2 26.3.1", "known_error": "In our tests on 28 metals, its plasma frequencies missed the measured ones by 13% in the median and were mostly too high, most of all in the magnets Fe and FeSn, at 1.7 and 2.6 times the measured."}, "notes": ["BoltzTraP2 interpolated the bands from 914 irreducible k-points. The sums over the Fermi surface are at 300 K, without spin–orbit coupling. The plasma frequency is Drude's, unscreened. All electrons are taken to have one mean free path λ, which isn't calculated. Correlations that make electrons heavier are left out."], "structure": {"cell": {"a": 9.171, "c": 5.784}, "sites": [["Y", "2a", 0, 0, 0], ["Y", "8h", 0.2096, 0.4022, 0], ["Ge", "2b", 0, 0, 0.5], ["Se", "8h", 0.0975, 0.6973, 0]], "relaxed_in": "r²SCAN", "starting_structure": "a calculated one from the Alexandria database"}, "values": {"plasma_frequency_eV": 4.73, "rms_fermi_velocity_1e5_m_per_s": 7.4, "resistivity_times_mean_free_path_1e-16_ohm_m2": 16.8, "lowest_plasma_frequency_eV": 4.55, "highest_plasma_frequency_eV": 5.08, "resistivity_times_mean_free_path_along_best_axis_1e-16_ohm_m2": 15.0, "resistivity_times_mean_free_path_along_worst_axis_1e-16_ohm_m2": 17.8}, "ground_state": {"method": "r²SCAN", "program": "dft", "energy_above_hull_meV_per_atom": 0, "magnetic_order": "none"}, "notes_on_the_results": {"notes": ["The plasma frequency is 4.55 eV in the ab plane and 5.08 along c, with a root mean square of 4.73. On their own k-mesh, these sums have 0.38 states per eV and atom at the Fermi level.", "The resistivity times λ is 17.8 × 10⁻¹⁶ Ω m² in the ab plane and 15.0 along c, with a harmonic mean of 16.8."]}, "run_times": {"this_property": ["r²SCAN single point with band energies (10 atoms, 180 k-points, bands at 50 k-points): 19 s on 4 vCPUs (AMD EPYC).", "r²SCAN single point with band energies, 2 runs (10 atoms, 180 k-points): 11 s (bands at 125 k-points) and 17 s (bands at 320 k-points) on 16 vCPUs (AMD EPYC).", "BoltzTraP2, band interpolation and Boltzmann transport, 4 runs (10 atoms, 5 bands): from 5 s (50 irreducible k-points) to 14 s (914 irreducible k-points) on 4 vCPUs, summing to 32 s.", "r²SCAN single point with band energies, 4 runs (10 atoms, 180 k-points): from 17 s (bands at 352 k-points) to 29 s (bands at 914 k-points) on 16 vCPUs (AMD EPYC), summing to 89 s.", "Together these used 35 vCPU-minutes."]}}